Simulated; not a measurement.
{"step": "acac* → CH3C(O)CHC(CH2)O* + H*", "abbreviations": {"acac": "acetylacetonate, C5H7O2"}, "face": "NiSi(111)", "about": "Part of a network of reactions for the thermal atomic layer deposition of NiSi on itself. The slab was cut from the crystal at rev-vdW-DF2's lattice (a = 5.156, b = 3.364, c = 5.600 Å), and is 8.2 Å thick, with its lowest 57% of atoms held and Ni and Si outermost. In rev-vdW-DF2 it had the lowest surface energy, by only 1 to 3%, of 39 endings of 9 low-index faces that aren't polar, each in its smallest cell, at chemical potentials midway between those of the film's equilibria with its two neighbouring solids. In rev-vdW-DF2's tests of this slab with Cl, CO and an adatom, a finer k-mesh than the energies' moved an energy of adsorption by up to 0.01 eV (0.8%), a wider cell (where the site was the same) by 0.009 eV (0.7%), and more held layers by 0.03 eV (2.3%), where the percentages are of those energies' mean size.", "method": "Plane-wave PAW DFT in our DFT code. rev-vdW-DF2 made the structures and vibrations, from starts that learned potentials proposed, and r²SCAN+rVV10, optB88-vdW and RPBE are single points on those structures. optB88-vdW is close kin to rev-vdW-DF2, so their agreement shows little, and RPBE has no dispersion, so it binds large fragments too weakly. A star marks what is adsorbed. Each fragment is alone in its cell on a clean face, where a film that grows is crowded and rough. Energies are electronic, with no zero-point energy unless they say so. The slab is Ni42Si48, with its lowest 51 atoms held, in a cell of 1.16 nm² by 25 Å, with a dipole correction. Its k-mesh is 2×2 shifted for structures and 3×3 shifted for energies, which are extrapolated from a Gaussian smearing of 0.2 eV. Each energy had a search for lower electronic states. rev-vdW-DF2's also tested for a magnet, and the other methods have spin only where it found one. Wavenumbers are with the slab held still, so by the reduced mass the stretch of a bond to one of its atoms is too low, by up to about half where that atom is much the lighter. Reactants and products are each at their lowest found, and apart, from runs that aren't among those timed here. Atoms count as bonded within 1.22 times the sum of their covalent radii plus 0.1 Å, and hollows of different stacking aren't told apart.", "search": "The learned potential PET-MAD began 18 scans and 40 guesses with the bonds half made, and refined the lowest, which it also tried at 24 other places. Another learned potential climbed from 32 copies of the lowest tops. DFT tried 1 of the lowest paths, and a lower one may exist. Moves between sites and conformers are taken to be faster than the step. One calculator jumped between all these structures, which is the likely cause of any warning on its trajectory's energy.", "known_errors": ["Against 15 barriers of small molecules on Ru, Rh, Ir and NiAl, derived from measurements (three are those of functionals that match molecular beams, one of them RPBE), the mean absolute error was 0.41 eV (46% of the mean size) in rev-vdW-DF2, 0.50 (55%) in r²SCAN+rVV10, 0.35 (39%) in optB88-vdW and 0.16 (18%) in RPBE. On average rev-vdW-DF2 put the 7 from the gas 0.56 eV (77%) too low, the 5 splittings on the surface 0.29 eV (31%) too low and the 3 recombinations 0.28 eV (22%) too high. In rev-vdW-DF2, 29 differences between them of over 0.2 eV (0.87 on average) were 58% off, and 86% had the right sign. So rev-vdW-DF2 missed our pass mark (0.2 eV and 25%, with differences under 50% off and 85% right in sign). RPBE met it. Trends between faces are barely tested. No measured case had a halogen, a precursor or a large ligand, or was on Mo or a silicide.", "A random 162 steps were searched again on PET-MAD alone, about three times as hard and from another seed. In rev-vdW-DF2 its top was over 0.1 eV lower (about 14% of a typical barrier) in 24, and that much higher in 11. Only 10 of the lower ones were converged saddles that lead to the products, and those were at most 0.5 eV lower.", "As a test of the program alone, VASP made r²SCAN+rVV10 single points on the same structures for 1099 steps of smaller fragments without spin. Its barriers differed from our DFT code's by a mean 0.004 eV (0.6% of their mean size), and by at most 0.03."], "outcome": "The top is a saddle that was converged on DFT's forces, with a negative curvature along its mode. DFT relaxations from its two sides gave the structures before and after it. Those could stop at 0.05 eV/Å, so either may be a shelf and no true minimum.", "top_above_the_reactants_eV": {"rev-vdW-DF2": 0.78, "r²SCAN+rVV10": 0.81, "optB88-vdW": 0.78, "RPBE": 0.84, "range": "0.06 eV, 7% of their mean size (0.03 eV without RPBE)"}, "reaction_energy_eV": {"rev-vdW-DF2": -0.23, "r²SCAN+rVV10": -0.35, "optB88-vdW": -0.24, "RPBE": -0.14, "range": "0.21 eV, 87% of their mean size (0.12 eV without RPBE)", "signs": "agree"}, "rates": {"about": "By transition-state theory, at kT/h over the highest in free energy of the top and the two sides, with no tunnelling, diffusion or count of equivalent paths. Where two fragments meet, a constant is per site, and is to be multiplied by both coverages. The adsorbate's atoms vibrate harmonically on a rigid slab, with imaginary modes and those under 50 cm⁻¹ raised to that, which understates the entropy of what is loosely bound.", "°C": [200, 300, 400], "forward": {"rev-vdW-DF2_zero_point_change_to_the_top_eV": -0.18, "rev-vdW-DF2_prefactor_over_the_top_at_300_°C_per_s": "1.5e+12", "log10_rate_constant_per_s": {"rev-vdW-DF2": [5.7, 6.8, 7.7], "r²SCAN+rVV10": [5.3, 6.6, 7.4], "optB88-vdW": [5.7, 6.9, 7.7], "RPBE": [5.0, 6.3, 7.2], "range": [0.7, 0.6, 0.5], "range_without_RPBE": [0.4, 0.3, 0.3]}}, "backward": {"rev-vdW-DF2_zero_point_change_to_the_top_eV": -0.06, "rev-vdW-DF2_prefactor_over_the_top_at_300_°C_per_s": "1.0e+13", "log10_rate_constant_per_s": {"rev-vdW-DF2": [2.8, 4.6, 5.9], "r²SCAN+rVV10": [1.2, 3.3, 4.8], "optB88-vdW": [2.8, 4.6, 5.9], "RPBE": [3.1, 4.9, 6.1], "range": [1.9, 1.6, 1.3], "range_without_RPBE": [1.6, 1.3, 1.1]}}}, "in_rev-vdW-DF2": {"apart": {"acac*": "O to 1 Si (×2); C to 1 Si", "CH3C(O)CHC(CH2)O*": "C to 1 Si (×3); O to 1 Si (×2)", "H*": "H to 1 Si"}, "along_the_path": {"before": {"eV_against_the_top_on_the_structures_mesh": -0.51, "parting_C1–H3_Å": 1.11, "bonded": "O to 1 Si (×2); C to 1 Si (×2)"}, "top": {"eV_against_the_top_on_the_structures_mesh": 0.0, "parting_C1–H3_Å": 1.5, "bonded": "H to 1 Si; O to 1 Si (×2); C to 1 Si (×2)"}, "after": {"eV_against_the_top_on_the_structures_mesh": -0.57, "parting_C1–H3_Å": 3.14, "bonded": "H to 1 Si; O to 1 Si (×2); C to 1 Si (×2)"}}, "at_the_top": {"bonds_to_the_slab_Å": {"H3–Si(s)": [1.7], "O6–Si(s)": [1.76], "C7–Si(s)": [1.99], "C9–Si(s)": [2.01], "O14–Si(s)": [1.69]}, "own_bonds_Å": {"C1–C5": 1.4, "C5–O6": 1.34, "C5–C7": 1.47, "C7–C9": 1.56, "C9–C10": 1.52, "C9–O14": 1.45}, "bader_charge_e": -2.67, "bader_charges_e": {"C1": -0.06, "C5": 0.6, "O6": -1.34, "C7": -0.52, "C9": -0.06, "C10": 0.03, "O14": -1.3}, "work_function_eV": {"clean": 4.92, "with_it": 4.42}, "largest_move_of_a_slab_atom_Å": 0.44, "wavenumbers_cm-1": "1039i 128 156 174 187 241 252 280 298 364 372 406 520 525 577 588 647 655 805 833 853 936 974 987 1020 1034 1064 1100 1162 1239 1273 1346 1366 1421 1427 1478 2928 2961 2999 3020 3034 3128", "structure_Å": "C1 0.00 0.00 2.69; H2 0.96 0.02 3.22; H3 0.33 -0.99 1.60; H4 -0.78 -0.64 3.11; C5 -0.42 1.14 2.00; O6 -1.67 1.13 1.51; C7 0.53 2.17 1.54; H8 1.47 2.07 2.11; C9 0.18 3.69 1.48; C10 -0.59 4.16 2.70; H11 -0.76 5.25 2.64; H12 -0.01 3.94 3.62; H13 -1.56 3.65 2.76; O14 1.45 4.40 1.46; Si(s) 0.69 -1.60 0.06; Si(s) -2.04 0.89 -0.19; Si(s) 0.97 1.66 -0.33; Si(s) -0.81 4.07 -0.23; Si(s) 2.26 4.61 -0.01"}}, "run_times": ["a search for a fragment's poses with the learned potential PET-MAD (104 atoms): 745 s on 16 vCPUs (AMD EPYC).", "a search for a step's saddles with the learned potential PET-MAD (104 atoms): 1,395 s on 16 vCPUs (AMD EPYC).", "rev-vdW-DF2 search for a saddle and its ends in our DFT code, with the learned potential PET-MAD choosing the steps (104 atoms): 743 s on 16 vCPUs (AMD EPYC).", "rev-vdW-DF2 relaxation of a slab in our DFT code (90 atoms): 40 s on 16 vCPUs (AMD EPYC).", "rev-vdW-DF2 single point on a slab in our DFT code, with a search for lower electronic states, 3 runs (90 to 104 atoms): 27 to 356 s each on 16 vCPUs (AMD EPYC).", "r²SCAN+rVV10 single point on a slab in our DFT code, with a search for lower electronic states, 2 runs (90 to 104 atoms): 126 to 281 s each on 16 vCPUs (AMD EPYC).", "optB88-vdW single point on a slab in our DFT code, with a search for lower electronic states, 2 runs (90 to 104 atoms): 44 to 100 s each on 16 vCPUs (AMD EPYC).", "RPBE single point on a slab in our DFT code, with a search for lower electronic states, 2 runs (90 to 104 atoms): 29 to 47 s each on 16 vCPUs (AMD EPYC, Intel Xeon).", "searches for saddles and their ends with a learned potential, and not DFT (104 atoms): 24 s on one shared H100.", "rev-vdW-DF2 force constants of an adsorbate by finite differences in our DFT code, 3 runs (104 atoms): 326 to 757 s each on 16 vCPUs (AMD EPYC)."]}